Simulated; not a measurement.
{"formula": "FeNiAl12", "space_group": "Amm2", "property": "magnetic moments under pressure", "method": {"name": "r²SCAN, from cells of slightly less and more volume with the shape and atoms relaxed, at 0 K", "program": "dft", "known_error": "In our tests of r²SCAN on three strongly magnetic metals, the net moment's fall with pressure was within 12% of the measured one in two of them, but three times too small in YFe₂, and in 29 crystals whose d ln m/d ln V was 1 or more, another meta-GGA found no magnetic order in half, and typically differed by a factor of two in the rest."}, "notes": ["The remaining notes are on the crystal's structure and ground state.", "r²SCAN puts the magnetic metals Cr, Fe and Co too low in energy beside many of their compounds, so one that has been made can seem unstable, most of all where that element is among its competing phases."], "caution": "Some of these results are doubtful; see the notes after them.", "values": {"log_moment_slope_with_log_volume": null, "hydrostatic_bulk_modulus_GPa": null}, "structure": {"cell": {"a": 8.7, "b": 7.417, "c": 6.415}, "sites": [["Fe", "2a", 0, 0, 0], ["Ni", "2b", 0.5, 0, 0.0714], ["Al", "4c", 0.1503, 0, 0.6865], ["Al", "4c", 0.3489, 0, 0.3945], ["Al", "4d", 0, 0.1804, 0.3321], ["Al", "4e", 0.5, 0.1824, 0.7429], ["Al", "8f", 0.2479, 0.1791, 0.0375]], "relaxed_in": "r²SCAN", "starting_structure": "a guess, made by putting other elements into another crystal's structure, and relaxing or resizing it with learned potentials"}, "ground_state": {"method": "r²SCAN", "program": "dft", "energy_above_hull_meV_per_atom": 52, "magnetic_order": "ferromagnetic", "kind_of_order_is_decided_in_this_method": false}, "notes_on_the_results": {"notes": ["The moments end in another state, even with no strain, so the numbers that follow may be far off, and don't count as results. With 2% less and more volume (steps of 0.02 in ln V), and the shape and atoms relaxed, in the same magnetic order, the pressure changes by +2.33 and −1.88 GPa, which is a bulk modulus of 105 GPa. Each 1% of volume changes a by 0.39%, b by 0.32% and c by 0.29%. The moments are too weak for a slope, at 0.017 μB per atom. From the squeezed cell to the stretched one, the integral of the spin density's size is 0.000, 0.017 and 0.096 μB per atom.", "Its elastic constants didn't settle whether the structure is mechanically stable, and these results are for it with its symmetry kept.", "The remaining notes are on the crystal's structure and ground state.", "The magnetic order is undecided, since the lowest states are too close to rank with confidence. DFT often gives a metal weak moments that the real one lacks, so this one's may not be real."]}, "run_times": {"this_property": ["r²SCAN relaxation in a fixed cell, 10 runs (14 atoms, 500 k-points, spin-polarised): from 41 s (2 steps) to 76 s (3 steps) on 16 vCPUs (AMD EPYC), summing to 9.4 min."]}}